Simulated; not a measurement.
{"formula": "K2IF7", "space_group": "C2/c", "property": "orbital make-up of the electronic states", "method": {"name": "r²SCAN, with Löwdin's projections of the states", "program": "our DFT code", "known_error": "In our tests on 61 crystals, our DFT code and VASP agreed within 0.05 eV on a centre and 1 point on a share nine times in ten, but another choice of orbitals often changes a share by 10 to 60% of itself, and typically moves a centre by 0.1 eV, or by 0.3 for an early metal's d and 0.7 for a metal's p."}, "notes": ["Our DFT code projects the states on free atoms' orbitals, made orthogonal by Löwdin's method, and our own script averages over energy, so counts and shares are approximate.", "A shell's centre is the mean energy of the middle 80% of its filled states, over all its element's atoms, and its marks are the means around their 10% and 90% points. Its count includes its share of the bonds, so a formally empty shell has one too.", "What a shell has below the lowest energy that is counted, as in the 2s bands of N, O and F, is left out, so its count can be short.", "Energies are from the valence-band top, and states are counted down to −12 eV, or −17 for K 3p. A shell may have gaps between its marks, so its centre is a mean and needn't be a level. Weight in a distant band can pull a mark far out, and the centre too.", "The shares of the highest filled and the lowest empty state are means over any states that are degenerate with them. Those within 0.3 eV can differ, since a flatter band nearby can outweigh that state.", "The rest of the states lies in shells that aren't named, such as most elements' outer s, or in no orbital, as between the atoms. Most metals' empty p shells aren't projected on, so their neighbours' counts and shares take in part of that weight.", "These states are calculated without spin–orbit coupling, which would split I 5p.", "The remaining notes are on the crystal's structure and ground state.", "The gap of a halide in r²SCAN is typically 25 to 35% too narrow, by our tests.", "With spin–orbit coupling a gap in r²SCAN is usually too narrow, so it needn't be nearer the real one than the gap without."], "caution": "The crystal's structure or ground state is in some doubt; see the notes after the results.", "values": {"filled_shells": {"K 3p": {"electrons_per_atom": 6.0, "centre_eV": -10.59, "lower_mark_eV": -10.7, "upper_mark_eV": -10.5}, "I 5p": {"electrons_per_atom": 1.8, "centre_eV": -6.32, "lower_mark_eV": -6.5, "upper_mark_eV": -5.9}, "F 2p": {"electrons_per_atom": 5.6, "centre_eV": -2.8, "lower_mark_eV": -5.2, "upper_mark_eV": -1.4}}, "shares_within_0.3_eV_of_the_valence_band_top_percent": {"F 2p": 77, "the rest": 23}, "shares_within_0.3_eV_of_the_conduction_band_bottom_percent": {"I 5p": 59, "F 2p": 33, "the rest": 8}, "shares_of_the_highest_filled_state_percent": {"F 2p": 77, "the rest": 23}, "shares_of_the_lowest_empty_state_percent": {"I 5p": 58, "F 2p": 33, "the rest": 10}}, "structure": {"cell": {"a": 13.771, "b": 6.726, "c": 8.945, "beta": 128.82}, "sites": [["K", "8f", 0.1816, 0.0455, 0.2715], ["I", "4e", 0, 0.5728, 0.25], ["F", "4e", 0, 0.8726, 0.25], ["F", "8f", 0.0813, 0.3532, 0.025], ["F", "8f", 0.1151, 0.3209, 0.4054], ["F", "8f", 0.1636, 0.3551, 0.8081]], "relaxed_in": "r²SCAN", "starting_structure": "a calculated one from the Alexandria database"}, "ground_state": {"method": "r²SCAN", "program": "our DFT code", "energy_above_hull_meV_per_atom": 0, "magnetic_order": "none"}, "notes_on_the_results": {"notes": ["The highest energy at which K 3p holds most of the states is −10.45 eV, and the next band begins 3.85 eV above that.", "The remaining notes are on the crystal's structure and ground state.", "The crystal's relaxation moved far from the starting structure."]}, "run_times": {"this_property": ["Our DFT code, r²SCAN single point with density of states (20 atoms, 5×5×5 k-mesh, 10×10×10 k-mesh for the density of states): 2.0 min on 16 vCPUs (Intel Xeon)."]}}